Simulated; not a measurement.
{"property": "hyperfine couplings of a paramagnetic defect, as ESR and ENDOR would see them", "host": "monoclinic HfO₂", "formula": "HfO2", "defect": "Mg on a site of Hf next to a vacancy of O", "symbol": "Mg_Hf–v_O", "charge": -1, "spin_S": "1/2", "lies_on": "site 2 of O's 2 kinds (3 Hf at a mean 2.08 Å in the crystal)", "method": "Every coupling is calculated by DFT, and not measured, in the plane-wave PAW program VASP 6.6.1 (a patched build), with the tensors as in Szász, Hornos, Marsman and Gali (Phys. Rev. B 88, 075202). Each is under its method's name: the screened hybrid HSE06; DD-PBE0, an unscreened hybrid with a share of 1/ε∞ = 0.22 of exact exchange (with ε∞ from r²SCAN in our DFT code); the meta-GGA r²SCAN; or the GGA PBEsol. With less exact exchange a trapped carrier tends to spread further. The cell has 144 sites, on r²SCAN's lattice from our DFT code, with the Γ point alone, a cutoff of 405 eV and the PAW files Hf_sv, Mg_pv and O. The starting structure and the spin came from an earlier search over sites, shapes and spins, in r²SCAN and HSE06 in our DFT code. HSE06 relaxed it at that spin, aiming at forces under 0.05 eV/Å. Each method was then made self-consistent at that one structure and spin, from HSE06's orbitals. The contact term includes VASP's perturbative term for the core's polarisation at O, which VASP finds with a GGA's potential in every method. It leaves out the frozen core's polarisation at Hf and Mg. No quadrupole coupling is given for Hf, as the field gradient there depends too much on the PAW file or on spin–orbit coupling. The calculation is scalar-relativistic, with no spin–orbit coupling, and so has no g shift and no orbital term. It has no vibrations either. Nuclear spins, moments and abundances are from EasySpin's table, after Stone (IAEA INDC(NDS)-0658 and 0650).", "lab_check": "Couplings of a host's own d metal, or of a guest like it, with spin in its d shell are hardly checked, and may be as poor as those of other transition metals. For transition-metal guests' own nuclei, the method missed its check against 28 measured couplings: HSE06's median error in a coupling's size was 39%, with 8 within 30%. DD-PBE0's was 39%, r²SCAN's 51% and PBEsol's 48%. Even the 16 d³ and d⁵ ions of V to Fe, which have little orbital moment, were all too small in size in HSE06, by 30 to 57%. The 5 d⁷ and d⁸ ions of Co, Ni and Cu, whose orbital term is left out, were all too large, by 15 to 216%. For nuclei other than transition-metal guests' own, the method passed its check against 73 measured couplings of 45 centres: HSE06's median error in a coupling's size was 7%, with 65 within 30%. DD-PBE0's was 7%, r²SCAN's 10% and PBEsol's 19%. HSE06's median error in 16 measured quadrupole couplings' sizes was 8%, and 58 of 71 centres had the point group of their source's model. Signs weren't checked, and many of the measured values were read from abstracts or from others' tables. Another 8 measured centres have no finished calculation.", "known_error": "In tests in HSE06 on a few centres, the largest coupling of the atom with the most spin changed by up to 7% in a cell twice as large (5 centres, in SiC, AlN, Si₃N₄ and HfO₂), by up to 3% with a higher cutoff and finer grids (9 centres), and by under 1% when relaxed further (10). In the first two of those tests, weaker couplings changed by up to 11% and 6%. All of those were at the Γ point. For five more centres in smaller cells of InGaZnO₄, In₂O₃ and ZnO, three of them at a mean-value point, the higher cutoff and finer grids changed none by over 4%. In narrower gaps the spin reaches further, and the errors are larger: for Se⁺ in Si, in PBEsol, 512 sites on a mesh changed the nearest Si's coupling by about 20%, and a weaker one by over a factor of two. Each PAW file was tested on a few small radicals or free ions, against all-electron X2C in PySCF in the same functional, with the coupling's operator by our own code. Each isotope below has VASP's error in a for the worst test with s-like spin, and for the worst with pure p or d spin, whose a comes from polarisation alone, where there was such a test. Those errors are percentages of the all-electron HSE06 value, and a positive one lies on the side away from zero. With p or d spin, much of r²SCAN's and PBEsol's difference from HSE06 in a is this error in the core's treatment, so b and the atoms' spins compare the functionals more fairly. The field gradients weren't tested in that way. Quadrupole couplings of B, Zn, Ga, Ge and In may be somewhat off. Searching 61 defects again, with three times the random moves, found a lower state at 7 of their 183 stable charges (4%).", "definitions": "Couplings are for H = S·A·I, with the state's whole spin S, and include the sign of the isotope's magnetic moment. The isotropic part a is the contact term. The axial part b is half of the dipolar principal value of largest size, so an axial tensor has a + 2b along its axis and a − b across it. At g = 2, 28.0 MHz splits a line by 1 mT. Vzz is the electric field gradient's principal value of largest size, and η is |Vxx − Vyy|/|Vzz|. In the methods other than HSE06, b and Vzz are from the principal values whose axes lie nearest to HSE06's. An atom's spin is the net spin, in electrons, of all the space that is nearer to it than to any other atom, so a vacancy's is shared among its neighbours. The parts by angular momentum are those within its PAW sphere, which misses much of a diffuse orbital and can take in some of a neighbour's. Places are in Å from the defect's middle. They and the axes are in the Cartesian frame of the primitive cell below. A small v is a vacancy.", "notes": ["Spin lies in the d shell of Hf. Except in high-spin d⁵ and octahedral d³, the missing orbital term can change its couplings by up to a factor of three, or even their sign."], "structure_in_HSE06": {"in_words": "One Mg lies on a 7-fold site of Hf, with 6 O at 2.03 to 2.33 Å. A 3-fold site of O is empty, 2.24 Å from the Mg.", "atoms_as_element_x_y_z_spin": ["Mg 0.61 -0.84 -0.40 0.07", "O -1.20 -1.73 -0.55 0.02", "O -0.23 0.09 -2.10 0.03", "O 1.69 -2.27 -1.54 0.00", "Hf -2.40 1.96 0.14 0.34", "O 1.25 -2.19 1.13 0.00", "Hf 0.14 1.51 2.33 0.24", "O 2.21 0.46 -1.34 0.00", "O 1.58 0.41 1.31 0.05", "O -1.59 2.57 1.98 0.06", "O -1.05 -0.01 2.99 0.03", "O -1.14 3.37 -0.60 0.03", "O 1.19 3.05 1.10 0.02", "O -3.00 0.48 -1.26 0.01", "O -3.42 0.38 1.33 0.02"]}, "spin_on_all_atoms_by_element": {"HSE06": {"Hf": 0.61, "Mg": 0.07, "O": 0.32}, "DD-PBE0": {"Hf": 0.61, "Mg": 0.07, "O": 0.32}, "r²SCAN": {"Hf": 0.61, "Mg": 0.06, "O": 0.32}, "PBEsol": {"Hf": 0.6, "Mg": 0.07, "O": 0.33}}, "isotopes": {"²⁵Mg": {"I": "5/2", "γ/2π_MHz/T": -2.608, "Q_barn": 0.199, "natural_abundance_percent": 10.0, "tests_on_radicals": {"with s-like spin": {"all_electron_a_in_HSE06_MHz": -177, "VASP's_error_percent": {"HSE06": 0, "r²SCAN": -6, "PBEsol": 0}}, "VASP's_error_in_b_in_HSE06_percent": 1}}, "¹⁷⁷Hf": {"I": "7/2", "γ/2π_MHz/T": 1.728, "Q_barn": 3.37, "natural_abundance_percent": 18.6, "tests_on_radicals": {"with pure d spin": "none", "with s-like spin": {"all_electron_a_in_HSE06_MHz": 511, "VASP's_error_percent": {"HSE06": 10, "r²SCAN": 10, "PBEsol": 12}}, "VASP's_error_in_b_in_HSE06_percent": -7}}, "¹⁷O": {"I": "5/2", "γ/2π_MHz/T": -5.774, "Q_barn": -0.0256, "natural_abundance_percent": 0.038, "tests_on_radicals": {"with s-like spin": {"all_electron_a_in_HSE06_MHz": -275, "VASP's_error_percent": {"HSE06": 3, "r²SCAN": 15, "PBEsol": 6}}, "with pure p spin": {"all_electron_a_in_HSE06_MHz": -58.8, "VASP's_error_percent": {"HSE06": 5, "r²SCAN": 69, "PBEsol": 19}}, "VASP's_error_in_b_in_HSE06_percent": 2}}}, "about_the_shells": "No symmetry was imposed on the runs. The approximate point group has those of the crystal's operations that keep the nearby atoms within 0.07 Å (0.2 Å in a flexible network, if its bonds match), and the main spins and their couplings within 15%, in HSE06 or on a mesh if one was run. Spins and tensors are averaged over it, since the supercell and its k-point often have less symmetry than the defect. Where they split like nuclei by more than that, the group found is too low. A shell is the nuclei of one element that lie about as far from the defect's middle and whose principal values match within about 5% of the largest, by symmetry or by chance. Its values are their mean, and its place, neighbours and axis are those of one of them. Only the defect's own atoms, those with the most spin and the most strongly coupled are given, and none that lies nearly as close to the defect's image in the next cell. The values are for one frozen structure, whose spin can be gathered on fewer atoms than ESR finds. A real centre that hops or tunnels between like distortions shows their average, and one on another of the host's sites may differ.", "approximate_point_group": "C1", "shells": [{"nucleus": "²⁵Mg", "count": 1, "role": "the defect's own", "place_Å": "0.61 -0.85 -0.40", "from_the_nearest_atom_with_the_most_spin_Å": 4.15, "neighbours": "6 O at 2.03 to 2.33 Å", "spin_on_each_atom": {"HSE06": 0.068, "DD-PBE0": 0.068, "r²SCAN": 0.064, "PBEsol": 0.068}, "spin_in_its_sphere_in_HSE06": {"s": 0.002, "p": 0.002, "d": 0.001}, "isotropic_a_MHz": {"HSE06": -3.6, "DD-PBE0": -3.71, "r²SCAN": -3.22, "PBEsol": -5.25}, "axial_b_MHz": {"HSE06": -0.46, "DD-PBE0": -0.47, "r²SCAN": -0.43, "PBEsol": -0.48}, "principal_values_in_HSE06_MHz": [-4.52, -3.15, -3.14], "axis_of_b_in_HSE06": "-0.56 0.72 0.41", "quadrupole_coupling_eQVzz/h_MHz": {"HSE06": 8.01, "DD-PBE0": 7.96, "r²SCAN": 7.83, "PBEsol": 7.52}, "η_in_HSE06": 0.16}, {"nucleus": "¹⁷⁷Hf", "count": 1, "role": "the one with the most spin in HSE06", "place_Å": "-2.40 1.96 0.14", "neighbours": "6 O at 2.03 to 2.23 Å", "spin_on_each_atom": {"HSE06": 0.34, "DD-PBE0": 0.338, "r²SCAN": 0.34, "PBEsol": 0.319}, "spin_in_its_sphere_in_HSE06": {"s": 0.007, "p": 0.009, "d": 0.15}, "isotropic_a_MHz": {"HSE06": 225, "DD-PBE0": 225, "r²SCAN": 230, "PBEsol": 229}, "axial_b_MHz": {"HSE06": 14.9, "DD-PBE0": 15.0, "r²SCAN": 14.0, "PBEsol": 14.8}, "principal_values_in_HSE06_MHz": [254, 214, 206], "axis_of_b_in_HSE06": "0.78 -0.62 0.04"}, {"nucleus": "¹⁷⁷Hf", "count": 1, "place_Å": "0.14 1.51 2.33", "from_the_nearest_atom_with_the_most_spin_Å": 3.39, "neighbours": "6 O at 2.04 to 2.23 Å", "spin_on_each_atom": {"HSE06": 0.244, "DD-PBE0": 0.243, "r²SCAN": 0.242, "PBEsol": 0.236}, "spin_in_its_sphere_in_HSE06": {"s": 0.004, "p": 0.007, "d": 0.114}, "isotropic_a_MHz": {"HSE06": 123, "DD-PBE0": 123, "r²SCAN": 124, "PBEsol": 131}, "axial_b_MHz": {"HSE06": 10.7, "DD-PBE0": 10.8, "r²SCAN": 10.1, "PBEsol": 10.8}, "principal_values_in_HSE06_MHz": [144, 115, 109], "axis_of_b_in_HSE06": "0.32 0.36 0.88"}, {"nucleus": "¹⁷O", "count": 1, "place_Å": "1.58 0.41 1.31", "from_the_nearest_atom_with_the_most_spin_Å": 4.43, "neighbours": "3 Hf at 2.08 to 2.21 Å and 1 Mg at 2.33 Å", "spin_on_each_atom": {"HSE06": 0.05, "DD-PBE0": 0.05, "r²SCAN": 0.051, "PBEsol": 0.05}, "spin_in_its_sphere_in_HSE06": {"s": 0.002, "p": 0.016}, "isotropic_a_MHz": {"HSE06": -14.1, "DD-PBE0": -14.2, "r²SCAN": -17.1, "PBEsol": -13.8}, "core's_part_of_a_in_HSE06_MHz": 2.75, "axial_b_MHz": {"HSE06": -4.04, "DD-PBE0": -4.08, "r²SCAN": -4.34, "PBEsol": -3.85}, "principal_values_in_HSE06_MHz": [-22.2, -10.2, -9.94], "axis_of_b_in_HSE06": "0.57 0.05 0.82", "quadrupole_coupling_eQVzz/h_MHz": {"HSE06": 1.51, "DD-PBE0": 1.49, "r²SCAN": 1.48, "PBEsol": 1.38}, "η_in_HSE06": 0.29}, {"nucleus": "¹⁷⁷Hf", "count": 1, "place_Å": "-2.76 4.08 2.74", "from_the_nearest_atom_with_the_most_spin_Å": 3.38, "neighbours": "7 O at 2.05 to 2.25 Å", "spin_on_each_atom": {"HSE06": 0.007, "DD-PBE0": 0.007, "r²SCAN": 0.008, "PBEsol": 0.009}, "spin_in_its_sphere_in_HSE06": {"s": 0.001, "d": 0.007}, "isotropic_a_MHz": {"HSE06": 20.2, "DD-PBE0": 20.4, "r²SCAN": 19.8, "PBEsol": 21.7}, "axial_b_MHz": {"HSE06": 0.48, "DD-PBE0": 0.48, "r²SCAN": 0.46, "PBEsol": 0.46}, "principal_values_in_HSE06_MHz": [21.2, 20.1, 19.3]}, {"nucleus": "¹⁷O", "count": 1, "place_Å": "-0.23 0.09 -2.10", "from_the_nearest_atom_with_the_most_spin_Å": 3.63, "neighbours": "2 Hf at 1.99 to 2.01 Å and 1 Mg at 2.11 Å", "spin_on_each_atom": {"HSE06": 0.031, "DD-PBE0": 0.032, "r²SCAN": 0.031, "PBEsol": 0.031}, "spin_in_its_sphere_in_HSE06": {"s": 0.001, "p": 0.01}, "isotropic_a_MHz": {"HSE06": -12.5, "DD-PBE0": -12.6, "r²SCAN": -13.9, "PBEsol": -12.7}, "core's_part_of_a_in_HSE06_MHz": 1.47, "axial_b_MHz": {"HSE06": -2.14, "DD-PBE0": -2.15, "r²SCAN": -2.48, "PBEsol": -1.91}, "principal_values_in_HSE06_MHz": [-16.8, -10.4, -10.4], "axis_of_b_in_HSE06": "-0.21 0.43 0.88", "quadrupole_coupling_eQVzz/h_MHz": {"HSE06": 1.04, "DD-PBE0": 1.03, "r²SCAN": 1.08, "PBEsol": 0.93}, "η_in_HSE06": 0.28}, {"nucleus": "¹⁷O", "count": 1, "place_Å": "-1.59 2.57 1.98", "from_the_nearest_atom_with_the_most_spin_Å": 2.11, "neighbours": "3 Hf at 2.05 to 2.11 Å", "spin_on_each_atom": {"HSE06": 0.056, "DD-PBE0": 0.056, "r²SCAN": 0.056, "PBEsol": 0.054}, "spin_in_its_sphere_in_HSE06": {"s": 0.001, "p": 0.008}, "isotropic_a_MHz": {"HSE06": -6.89, "DD-PBE0": -6.95, "r²SCAN": -10.4, "PBEsol": -5.95}, "core's_part_of_a_in_HSE06_MHz": 1.4, "axial_b_MHz": {"HSE06": -3.56, "DD-PBE0": -3.57, "r²SCAN": -3.79, "PBEsol": -3.11}, "principal_values_in_HSE06_MHz": [-14.0, -3.63, -3.02], "axis_of_b_in_HSE06": "-0.43 0.70 0.57", "quadrupole_coupling_eQVzz/h_MHz": {"HSE06": -1.23, "DD-PBE0": -1.21, "r²SCAN": -1.14, "PBEsol": -1.1}, "η_in_HSE06": 0.86}, {"nucleus": "¹⁷O", "count": 1, "place_Å": "-1.20 -1.73 -0.55", "from_the_nearest_atom_with_the_most_spin_Å": 3.94, "neighbours": "2 Hf at 1.98 to 2.07 Å and 1 Mg at 2.03 Å", "spin_on_each_atom": {"HSE06": 0.02, "DD-PBE0": 0.02, "r²SCAN": 0.02, "PBEsol": 0.02}, "spin_in_its_sphere_in_HSE06": {"s": 0.001, "p": 0.005}, "isotropic_a_MHz": {"HSE06": -8.67, "DD-PBE0": -8.77, "r²SCAN": -9.64, "PBEsol": -9.02}, "core's_part_of_a_in_HSE06_MHz": 0.64, "axial_b_MHz": {"HSE06": -1.1, "DD-PBE0": -1.1, "r²SCAN": -1.33, "PBEsol": -0.89}, "principal_values_in_HSE06_MHz": [-10.9, -7.58, -7.57], "axis_of_b_in_HSE06": "0.12 0.88 0.47", "quadrupole_coupling_eQVzz/h_MHz": {"HSE06": 0.59, "DD-PBE0": 0.6, "r²SCAN": 0.68, "PBEsol": 0.61}, "η_in_HSE06": 0.85}], "agreement_between_methods": {"about": "Each is against HSE06. The overlap is 1 − Σ|s − s′|/Σ(|s| + |s′|) over all atoms, and is 1 where their spins are the same. The counts and the mean are over the shells above that have a principal value of 5 MHz or more in HSE06, and the mean is of the changes' sizes, in the principal value whose axis lies nearest to that of HSE06's largest. DD-PBE0 has nearly HSE06's share of exact exchange in this host, so their agreement is little test.", "DD-PBE0": {"overlap_of_the_atoms'_spins": 1.0, "shells_with_the_same_sign_of_a": "7 of 7", "same_strongest_shell": true, "mean_change_in_the_largest_principal_value_percent": 1}, "r²SCAN": {"overlap_of_the_atoms'_spins": 0.99, "shells_with_the_same_sign_of_a": "7 of 7", "same_strongest_shell": true, "mean_change_in_the_largest_principal_value_percent": 11}, "PBEsol": {"overlap_of_the_atoms'_spins": 0.97, "shells_with_the_same_sign_of_a": "7 of 7", "same_strongest_shell": true, "mean_change_in_the_largest_principal_value_percent": 5}}, "host_crystal": {"space_group": "P2_1/c", "primitive_cell_Å": ["5.1136 0.0000 -0.0068", "0.0000 5.1816 0.0000", "-0.8647 0.0000 5.2237"], "supercell_matrix": [[-1, 2, -1], [1, 2, 1], [2, -1, -1]], "nearest_image_Å": 12.4}, "run_times": ["a rough start in PBEsol or PBEsol+U, an HSE06 relaxation, and the couplings in HSE06 and then in the three other methods, in VASP (143 atoms): 7,319 s on 16 vCPUs (AMD EPYC)."]}